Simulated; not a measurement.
{"series": "Loss of Me from M(NtBu)Me3 as a radical, in the gas", "what_changes": "the central atom, M", "about": "These values are gathered from the members' own records, and the series may have further members that aren't given here. A pair of members is compared in the methods that have both. The methods disagree on it if two put it in opposite orders, each by more than any stated margin, and it's otherwise too close to tell if one is within that margin. Signs are counted likewise. A percentage is null where the mean size is within the margin. Agreement between methods doesn't show that they're right.", "quantities": [{"quantity": "the reaction's enthalpy at 298 K, in kJ/mol", "methods_and_checks": ["Single points, in Gaussian bases, on PBE0-D3(BJ) structures, with shared vibrational and spin–orbit terms. CCSD(T) is in a triple-zeta basis, with MP2's correction to quadruple zeta. A member may never have been made. The check that follows covers only the members that are marked as within it. On 30 measured transition metals' bond enthalpies (nearly all to F, Cl or methyl, and none of them to Zr or Hf), ωB97M-V is off by a mean of 18 kJ/mol (4.8%), and passes the marks that were set beforehand."], "members": [{"member": "V(NtBu)Me3", "note": "It's within the check.", "ωB97M-V": 232.3, "PBE0-D3(BJ)": 233.0, "r²SCAN-D4": 244.6, "ωB97M(2)": 270.7, "CCSD(T)": 251.4}, {"member": "Nb(NtBu)Me3", "ωB97M-V": 305.1, "PBE0-D3(BJ)": 299.2, "r²SCAN-D4": 287.8, "ωB97M(2)": 308.6, "CCSD(T)": 304.8}, {"member": "Ta(NtBu)Me3", "note": "It's within the check.", "ωB97M-V": 341.7, "PBE0-D3(BJ)": 333.3, "r²SCAN-D4": 320.6, "ωB97M(2)": 343.2, "CCSD(T)": 336.9}], "agreement": {"margin": 4.0, "all methods": {"on_each_member's_sign": {"agree": 3, "disagree": 0}, "on_each_pair's_order": {"agree": 3, "disagree": 0}}, "PBE0-D3(BJ) against ωB97M-V": {"on_each_member's_sign": {"agree": 3, "disagree": 0}, "on_each_pair's_order": {"agree": 3, "disagree": 0}, "mean_difference": -4.53, "mean_absolute_difference_as_percent_of_the_mean_size": 1.7, "mean_absolute_difference_in_changes_between_members_as_percent_of_their_mean_size": 8.3}, "r²SCAN-D4 against ωB97M-V": {"on_each_member's_sign": {"agree": 3, "disagree": 0}, "on_each_pair's_order": {"agree": 3, "disagree": 0}, "mean_difference": -8.7, "mean_absolute_difference_as_percent_of_the_mean_size": 5.8, "mean_absolute_difference_in_changes_between_members_as_percent_of_their_mean_size": 30.5}, "ωB97M(2) against ωB97M-V": {"on_each_member's_sign": {"agree": 3, "disagree": 0}, "on_each_pair's_order": {"agree": 3, "disagree": 0}, "mean_difference": 14.5, "mean_absolute_difference_as_percent_of_the_mean_size": 4.9, "mean_absolute_difference_in_changes_between_members_as_percent_of_their_mean_size": 33.7}, "CCSD(T) against ωB97M-V": {"on_each_member's_sign": {"agree": 3, "disagree": 0}, "on_each_pair's_order": {"agree": 3, "disagree": 0}, "mean_difference": 4.67, "mean_absolute_difference_as_percent_of_the_mean_size": 2.8, "mean_absolute_difference_in_changes_between_members_as_percent_of_their_mean_size": 21.8}}}, {"quantity": "the length of the bond that breaks, in Å", "methods_and_checks": ["Relaxed in PBE0-D3(BJ), in the DFT code. On 33 measured gas-phase bond lengths, PBE0-D3(BJ) is off by a mean of 0.009 Å (0.5%), and passes the marks that were set beforehand."], "members": [{"member": "V(NtBu)Me3", "PBE0-D3(BJ)": 2.014}, {"member": "Nb(NtBu)Me3", "PBE0-D3(BJ)": 2.161}, {"member": "Ta(NtBu)Me3", "PBE0-D3(BJ)": 2.153}]}]}